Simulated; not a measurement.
{"formula": "Ca4MnF10", "space_group": "R-3m", "property": "electric field gradients and quadrupole couplings", "method": {"name": "r²SCAN+U (U = 1.7 eV on Mn)", "program": "dft", "known_error": "In our tests on 74 crystals, none a known magnet or with a U, 83 quadrupole couplings lay typically 10% from the measured ones, but small ones can be far off, and in four salts with nearly degenerate d orbitals Fe's Mössbauer splittings were mostly 1.6 to 3 times too large."}, "notes": ["The gradients are for atoms at rest. Vzz is the tensor's principal value of largest size. A coupling is the size of eQVzz/h, for the isotope's tabulated quadrupole moment Q (Stone, IAEA, INDC(NDS)-0833, 2021). A site's number counts its element's sites in the structure's order.", "The gradients are those of the magnetic state, whose order, uneven filling of the orbitals or slight distortion can give a site a gradient or an asymmetry that the structure's symmetry forbids. Where it makes a site's atoms differ, the largest is given. An NQR line leaves out the hyperfine field of that order, which would split it.", "The remaining notes are on the crystal's structure and ground state.", "In our tests on five chlorides and bromides, the gap in r²SCAN with a U was up to 1.5 eV too narrow. We have tested no fluoride, whose gap may be several eV too narrow.", "r²SCAN+U can choose the wrong magnetic order, or give one to a crystal that really has none."], "structure": {"cell": {"a": 3.817, "c": 46.475}, "sites": [["Ca", "6c", 0, 0, 0.2007], ["Ca", "6c", 0, 0, 0.3978], ["Mn", "3a", 0, 0, 0], ["F", "6c", 0, 0, 0.0472], ["F", "6c", 0, 0, 0.1498], ["F", "6c", 0, 0, 0.2517], ["F", "6c", 0, 0, 0.3479], ["F", "6c", 0, 0, 0.4488]], "relaxed_in": "r²SCAN+U (U = 1.7 eV on Mn)", "starting_structure": "a calculated one from the Alexandria database"}, "values": {"sites": {"Ca1": {"Vzz_1e21_V_per_m2": 0.3, "asymmetry": 0.0, "isotope": "43Ca", "quadrupole_coupling_size_MHz": 0.299, "highest_NQR_line_MHz": 0.064}, "Ca2": {"Vzz_1e21_V_per_m2": -0.33, "asymmetry": 0.0, "isotope": "43Ca", "quadrupole_coupling_size_MHz": 0.321, "highest_NQR_line_MHz": 0.069}, "Mn": {"Vzz_1e21_V_per_m2": -1.38, "asymmetry": 0.0, "Vzz_axis": "along c (towards a neighbouring F)", "isotope": "55Mn", "quadrupole_coupling_size_MHz": 11.0, "highest_NQR_line_MHz": 3.3}, "F1": {"Vzz_1e21_V_per_m2": 2.16, "asymmetry": 0.0}, "F2": {"Vzz_1e21_V_per_m2": 0.031, "asymmetry": 0.0}, "F3": {"Vzz_1e21_V_per_m2": -0.041, "asymmetry": 0.01}, "F4": {"Vzz_1e21_V_per_m2": -1.69, "asymmetry": 0.04}, "F5": {"Vzz_1e21_V_per_m2": -0.016, "asymmetry": 0.0}}}, "ground_state": {"method": "r²SCAN+U", "program": "dft", "energy_above_hull_meV_per_atom": 11, "magnetic_order": "antiferromagnetic"}, "notes_on_the_results": {"notes": ["By Löwdin's projections, Mn's d orbitals hold 5.16 electrons, and dxy + dx²−y² − (dxz + dyz)/2 − dz² is −0.01, with z along the axis of Vzz. These counts move charge from anions to cations, so they compare only between sites with like neighbours, and to about 0.03 electron. A positive imbalance makes Vzz more positive, but uneven p orbitals, which aren't counted, often outweigh it."]}, "run_times": {"this_property": ["r²SCAN+U single point with electric field gradients (30 atoms, 256 k-points, spin-polarised): 88 s on 16 vCPUs (AMD EPYC).", "r²SCAN+U single point (30 atoms, 256 k-points, spin-polarised): 1.9 min on 16 vCPUs (AMD EPYC).", "Together these used 54 vCPU-minutes."]}}